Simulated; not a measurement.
{"material": "amorphous As₄₀Te₃₉Se₂₁", "family": "infrared chalcogenide glasses", "design": {"base": "As", "second": "Te", "second_percent": 39, "third": "Se", "third_percent": 21, "fourth": null, "fourth_percent": 0}, "nominal_atomic_percent": {"As": 40.0, "Se": 21.0, "Te": 39.0}, "method": "One cell of this glass, which learned potentials quenched from the melt and DFT then relaxed. One cell's values scatter about the glass's. The melts were cooled under a load, which was chosen to bring six trial glasses near their measured densities. So fast a quench leaves more disorder than a real glass has, and the composition may really crystallise or unmix. The cells were relaxed in r²SCAN+rVV10 at one k-point, without spin, first by VASP and then more tightly by our DFT code, which moved this cell's atoms by up to 0.70 Å. The density, the neighbours, the spectrum and HSE06's levels are our DFT code's, of the cells as it left them. The moduli, the formation energy and any dielectric constant are VASP's, of the cells as VASP had left them. A cell counts as relaxed if no force is over 0.15 eV/Å. A learned potential proposes how the ions follow a strain or a field, and directions in which it slides are pinned. That can leave one cell's modulus a fifth too high. The moduli are Voigt's averages, an upper bound. Neighbours are counted within 0.4 Å of the sum of their covalent radii but not across four-membered rings, and their means are over the atoms. The mean bond length averages each kind of bond's median. The formation energy is from the elements' crystals and molecules, whose runs had their own cutoff and k-meshes, with no correction. The electrons' responses are plain r²SCAN's. The spectrum is our DFT code's, of independent electrons on a 2×2×2 mesh, with the empty bands raised by HSE06's shift. Tauc's line is fitted where α is 100,000 to 400,000 per cm. The index is at 1550 nm, from that spectrum alone. The index leaves out the defects' absorption, below the Tauc gap or under 0.25 eV in r²SCAN. From that cut up to the foot of the range of Tauc's fit, or to 0.2 eV above the cut if that is higher, ε₂ is capped by a curve of Tauc's form, (1 − cut/E)², which is scaled to meet the spectrum there, so that ε₂ falls to zero with no step. That shape is a choice. The cut, and the share of ε₂ that the cap keeps, are the whole glass's. A nearly gapless cell's index can be a fifth from the others'. In plain r²SCAN this cell's gap is 0.86 eV at Γ, but 0.74 eV on the spectrum's mesh, so a gap at Γ overstates its band gap.", "check_against_measurements": {"summary": "Against measurements on chalcogenide films and glasses, this method's mean error, and its root-mean-square error in a change, were: density 3% low and 4% (32 cases, and 1 with no value); Young's modulus 14% low and 20% (32 cases); index 7% high and 11% (18 cases); dielectric constant κ 4% high and 24% (8 cases, and 2 with no value); Tauc gap 22% low and 29% (27 cases). Over amorphous materials of all sorts, they were 1% high and 2% for 50 bond lengths, and 1% high and 13% for 53 coordination numbers. Between like materials the Tauc gap did no better than predicting no change. There were too few cases to judge dielectric constant κ. No formation energy or thermal conductivity was compared. The check didn't have the cap on the spectrum, or our DFT code's relaxation, spectra and levels, so the errors with those are untested.", "properties": {"density": {"bar": "met", "least_change_taken_as_resolved": "10%"}, "Young's modulus": {"bar": "missed, with an error in a change of 20%, against a bar of 13% and 44% for predicting no change", "least_change_taken_as_resolved": "22%"}, "refractive index": {"bar": "missed, with an error in a change of 11%, against a bar of 3.5% and 22% for predicting no change", "least_change_taken_as_resolved": "13%"}, "mean bond length": {"bar": "missed, with an error in a change of 2.7% among films, against a bar of 2% and 22% for predicting no change", "least_change_taken_as_resolved": "4%"}, "mean coordination number": {"bar": "missed, with an error in a change of 13% (15% among films), against a bar of 10% and 69% for predicting no change", "least_change_taken_as_resolved": "17%"}}, "failed": {"Tauc gap, between like materials": "an error in a change of 29%, against a bar of 9% and 24% for predicting no change"}}, "atoms_in_the_cell": {"As": 40, "Se": 21, "Te": 39}, "density_g_per_cm3": 5.116, "youngs_modulus_gpa": null, "mean_coordination": 2.5, "mean_bond_length_angstrom": 2.58, "formation_energy_ev_per_atom": 0.058, "refractive_index": null, "tauc_gap_ev": null, "bulk_modulus_gpa": null, "shear_modulus_gpa": null, "hse06_gap_between_levels_at_gamma_ev": 1.206, "failures": ["It gave no response to a field. As VASP had left it, its gap in r²SCAN is under 0.25 eV, which is too narrow for a finite field."], "structure_from_the_learned_potential": {"cubic_cell_side_angstrom": 14.521, "positions_angstrom": {"As": [[1.033, 12.478, 11.241], [13.334, 13.561, 2.01], [14.393, 1.538, 6.667], [7.861, 12.723, 12.814], [6.576, 0.807, 2.09], [1.431, 12.743, 5.429], [13.873, 10.522, 3.849], [7.062, 2.76, 5.494], [4.563, 2.515, 11.436], [4.2, 11.85, 12.649], [8.703, 5.281, 11.003], [11.438, 8.015, 3.318], [10.216, 8.035, 12.738], [1.451, 5.83, 7.575], [3.038, 0.811, 2.71], [4.925, 6.8, 6.831], [13.216, 9.337, 11.275], [11.991, 10.022, 7.424], [10.695, 3.132, 5.08], [12.294, 5.62, 9.554], [14.491, 7.725, 8.269], [3.292, 6.962, 1.21], [6.181, 1.258, 7.97], [9.431, 5.165, 4.424], [0.918, 4.706, 13.91], [5.449, 9.137, 7.553], [3.983, 3.672, 9.263], [10.147, 5.581, 12.953], [7.186, 9.807, 13.688], [3.8, 9.606, 13.651], [1.336, 2.896, 5.114], [13.288, 4.951, 2.27], [8.892, 1.693, 4.229], [9.683, 3.132, 10.373], [3.005, 14.418, 6.373], [12.358, 5.091, 11.962], [2.622, 3.137, 0.304], [11.326, 3.592, 8.573], [10.387, 14.504, 0.503], [11.651, 2.708, 11.837]], "Se": [[11.033, 13.856, 2.741], [4.502, 0.364, 0.827], [13.972, 14.106, 5.307], [5.485, 9.745, 0.837], [1.19, 9.559, 7.223], [14.223, 11.037, 12.641], [12.692, 1.993, 9.761], [11.242, 6.123, 1.782], [2.311, 9.414, 2.981], [7.833, 13.35, 1.688], [1.157, 1.522, 1.316], [8.125, 4.726, 6.398], [6.359, 3.468, 8.904], [2.999, 11.183, 10.671], [13.367, 3.779, 0.151], [12.495, 8.362, 13.403], [3.451, 3.306, 6.109], [13.091, 11.14, 1.661], [13.832, 8.156, 3.484], [2.691, 7.141, 5.983], [12.779, 14.452, 14.361]], "Te": [[4.191, 6.273, 9.61], [2.071, 1.794, 12.046], [1.053, 4.305, 11.328], [0.82, 7.835, 10.746], [6.446, 8.025, 11.866], [1.638, 10.147, 0.672], [7.866, 8.489, 4.155], [1.541, 0.581, 8.43], [11.483, 10.983, 5.031], [6.691, 11.837, 3.772], [9.385, 14.186, 5.852], [8.776, 0.747, 8.274], [7.615, 2.382, 13.671], [2.39, 4.854, 2.477], [14.224, 4.899, 5.836], [4.874, 0.221, 10.196], [9.979, 6.743, 9.195], [1.033, 7.395, 14.386], [11.039, 6.836, 5.651], [14.145, 11.278, 8.344], [6.684, 4.857, 1.351], [8.154, 9.56, 10.224], [6.941, 12.049, 10.393], [10.302, 11.64, 12.779], [4.561, 10.456, 5.428], [9.146, 8.727, 0.538], [5.131, 3.788, 3.796], [2.397, 12.797, 2.988], [7.982, 8.917, 6.987], [4.514, 12.607, 7.48], [4.867, 5.647, 13.955], [2.198, 13.386, 13.494], [9.907, 2.606, 0.856], [5.674, 14.363, 4.438], [11.374, 12.923, 10.588], [5.259, 7.795, 4.01], [10.146, 11.644, 8.461], [8.678, 0.531, 11.91], [12.345, 2.577, 3.101]]}}, "structure_relaxed_by_dft": {"cubic_cell_side_angstrom": 14.622, "positions_angstrom": {"As": [[0.558, 12.71, 11.421], [13.014, 13.36, 2.311], [0.173, 1.691, 7.236], [7.919, 12.53, 12.801], [6.42, 0.784, 2.022], [1.303, 12.959, 5.697], [14.179, 10.462, 3.965], [7.169, 2.7, 5.131], [5.264, 3.062, 11.625], [3.828, 12.771, 12.891], [8.482, 5.012, 11.476], [11.838, 7.94, 3.373], [10.28, 7.949, 12.894], [1.565, 5.979, 7.529], [3.003, 0.842, 2.853], [5.045, 6.935, 6.93], [13.207, 9.189, 11.328], [11.878, 9.999, 7.417], [10.838, 2.999, 5.068], [11.884, 5.84, 9.731], [14.524, 7.744, 8.236], [3.506, 7.397, 1.403], [6.494, 1.65, 7.327], [9.697, 5.014, 4.17], [0.997, 4.799, 14.008], [5.778, 9.295, 7.509], [4.356, 3.789, 9.349], [10.125, 5.502, 13.266], [7.246, 9.826, 13.728], [3.844, 10.339, 13.497], [1.421, 2.782, 5.355], [13.552, 4.63, 2.309], [9.123, 1.482, 4.125], [9.579, 3.0, 10.517], [3.126, 14.456, 6.526], [12.219, 5.038, 12.073], [2.768, 3.488, 0.585], [11.155, 3.734, 8.689], [10.335, 14.505, 0.418], [11.605, 2.627, 11.89]], "Se": [[10.563, 13.295, 2.472], [4.322, 0.261, 0.893], [14.024, 14.439, 5.929], [5.435, 9.984, 0.687], [0.944, 9.732, 7.3], [14.175, 10.919, 12.715], [12.714, 2.213, 9.77], [11.754, 6.139, 1.757], [2.792, 9.567, 2.728], [7.628, 13.473, 1.345], [1.218, 1.834, 1.56], [8.122, 4.751, 5.976], [6.606, 3.771, 8.499], [2.798, 12.017, 10.812], [13.599, 3.666, 0.099], [12.608, 8.139, 13.483], [3.534, 3.531, 6.183], [13.278, 10.963, 1.766], [14.184, 8.059, 3.83], [2.818, 7.41, 6.038], [12.831, 14.432, 0.178]], "Te": [[4.383, 6.422, 9.581], [3.026, 1.926, 12.484], [1.167, 3.746, 11.617], [0.757, 7.815, 10.712], [6.573, 7.801, 12.155], [1.731, 10.408, 0.559], [8.096, 8.503, 3.912], [1.914, 0.471, 8.753], [11.777, 10.996, 4.989], [6.676, 11.904, 3.554], [9.569, 14.108, 5.788], [8.886, 0.84, 8.043], [7.487, 2.47, 14.109], [2.436, 5.258, 2.69], [14.492, 4.916, 5.825], [5.894, 0.655, 10.734], [9.364, 6.494, 9.499], [1.305, 7.631, 14.463], [11.17, 6.668, 5.583], [13.898, 11.249, 8.572], [6.647, 4.725, 1.163], [8.061, 9.354, 10.301], [6.582, 11.738, 10.638], [10.437, 11.78, 12.495], [4.735, 10.564, 5.416], [9.308, 8.965, 0.524], [4.805, 3.888, 3.794], [1.876, 13.102, 3.127], [8.243, 8.777, 6.709], [4.755, 12.66, 7.527], [4.78, 5.674, 13.982], [1.428, 13.668, 13.74], [10.024, 2.515, 0.927], [5.706, 14.353, 4.434], [11.255, 13.074, 10.199], [5.444, 7.806, 3.977], [9.913, 11.539, 8.303], [8.417, 0.426, 11.905], [12.405, 2.337, 3.047]]}}, "structure_as_vasp_had_left_it": {"cubic_cell_side_angstrom": 14.612, "positions_angstrom": {"As": [[0.482, 12.683, 11.388], [13.337, 13.556, 2.03], [0.131, 1.722, 7.029], [7.924, 12.547, 12.767], [6.482, 0.573, 1.969], [1.39, 12.929, 5.726], [14.107, 10.559, 3.897], [7.097, 2.748, 5.368], [5.113, 2.84, 11.724], [3.779, 12.761, 12.793], [8.563, 4.903, 11.475], [11.738, 8.047, 3.326], [10.232, 7.914, 12.91], [1.512, 5.962, 7.604], [3.064, 0.721, 2.768], [5.012, 6.928, 7.081], [13.144, 9.168, 11.325], [11.875, 10.029, 7.359], [10.728, 3.089, 4.975], [11.926, 5.874, 9.717], [14.484, 7.77, 8.255], [3.413, 7.284, 1.327], [6.266, 1.428, 7.948], [9.56, 5.141, 4.194], [1.086, 4.825, 14.085], [5.723, 9.312, 7.589], [4.239, 3.867, 9.541], [10.186, 5.453, 13.265], [7.288, 9.842, 13.713], [3.894, 10.332, 13.439], [1.496, 2.907, 5.256], [13.442, 4.776, 2.33], [8.918, 1.679, 4.043], [9.775, 2.954, 10.514], [3.132, 14.559, 6.47], [12.31, 5.11, 12.068], [2.795, 3.434, 0.665], [11.303, 3.736, 8.672], [10.36, 14.368, 0.478], [11.815, 2.672, 11.891]], "Se": [[10.986, 13.707, 2.71], [4.366, 0.089, 0.798], [14.082, 14.407, 5.736], [5.477, 10.076, 0.655], [0.965, 9.734, 7.314], [14.1, 10.91, 12.703], [12.906, 2.263, 9.749], [11.571, 6.217, 1.752], [2.818, 9.385, 2.617], [7.82, 13.267, 1.542], [1.224, 1.717, 1.557], [8.162, 4.771, 6.124], [6.483, 3.742, 8.697], [2.696, 11.96, 10.753], [13.636, 3.756, 0.149], [12.559, 8.173, 13.503], [3.575, 3.517, 6.212], [13.315, 11.091, 1.673], [14.1, 8.151, 3.713], [2.801, 7.397, 6.147], [12.817, 14.446, 14.486]], "Te": [[4.331, 6.501, 9.723], [2.777, 1.866, 12.503], [1.236, 3.973, 11.617], [0.733, 7.823, 10.733], [6.593, 7.781, 12.18], [1.757, 10.404, 0.49], [7.975, 8.508, 3.975], [1.868, 0.621, 8.657], [11.724, 11.118, 4.972], [6.725, 11.792, 3.707], [9.327, 14.263, 5.739], [8.852, 0.898, 8.095], [7.507, 2.073, 13.896], [2.354, 5.255, 2.673], [14.483, 4.981, 5.82], [5.431, 0.524, 10.342], [9.381, 6.439, 9.516], [1.251, 7.62, 14.369], [11.115, 6.771, 5.557], [13.888, 11.273, 8.546], [6.703, 4.588, 1.174], [8.048, 9.341, 10.295], [6.632, 11.758, 10.561], [10.414, 11.704, 12.498], [4.663, 10.45, 5.434], [9.301, 8.936, 0.563], [5.113, 3.791, 3.81], [2.075, 12.909, 3.182], [8.188, 8.777, 6.777], [4.837, 12.841, 7.479], [4.88, 5.332, 13.875], [1.372, 13.588, 13.732], [9.994, 2.401, 0.709], [5.687, 14.312, 4.414], [11.211, 13.06, 10.226], [5.344, 7.739, 4.093], [9.882, 11.521, 8.291], [8.607, 0.391, 11.909], [12.328, 2.429, 2.965]]}}, "notes_on_the_results": {"why_null": "Values of refractive_index and tauc_gap_ev that aren't known to be sound are left out. Values of youngs_modulus_gpa, bulk_modulus_gpa and shear_modulus_gpa that aren't known to be sound are left out."}, "run_times": ["melt and quench on a learned NEP in LAMMPS, and an anneal on PET-MAD-S 1.6, 6 runs (100 atoms): 1,107 to 1,363 s each on 4 vCPUs (AMD EPYC).", "r²SCAN+rVV10 relaxation in our DFT code, 6 runs (100 atoms): 104 to 523 s each on 8 vCPUs (AMD EPYC, Intel Xeon).", "r²SCAN optical spectrum and HSE06 levels in our DFT code, 6 runs (100 atoms): 280 to 514 s each on 16 vCPUs (Intel Xeon)."]}